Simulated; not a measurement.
{"material": "amorphous Zr₀.₈Be₀.₂O₁.₈ on GaN", "family": "amorphous insulators on GaN and silicon carbide", "design": {"channel": "GaN", "host": "Zr", "guest": "Be", "share": 0.2, "nitrogen": 0}, "what": "one periodic stack of amorphous Zr₀.₈Be₀.₂O₁.₈ and GaN(0001), with two interfaces", "formula": "Be8Ga120Zr32H18N120O81", "method": "Quenched from the melt with the learned potential PET-MAD, and partly relaxed in r²SCAN with the channel's inner planes held. The barriers use this stack's line-up, HSE06 edges for the channel, and dielectric-dependent PBE0 edges for the vibrating glass. The channel is two mirrored halves, whose backs are capped with hydrogen and face each other across a gap.", "check_against_measurements": {"summary": "Barriers for holes were compared with 18 photoemission values from three groups, mostly of simple oxides on GaN. A change of insulator within one group's values was 0.63 eV off, against 1.03 eV for predicting no change, but among the metal oxides alone it was hardly better than predicting no change. Barriers for electrons failed the same check (1.6 eV off, no better than no change), and oxynitrides, the interface's own dipole and the other properties are unchecked.", "properties": {"barrier for holes": {"bar": "missed, with an error in a change of 0.63 eV, where 0.5 was allowed and predicting no change gives 1.03", "least_change_taken_as_resolved": "0.65 eV"}}, "failed": {"barrier for electrons": "an error in a change of 1.63 eV, against a bar of 0.50 and 1.60 for predicting no change"}}, "known_limit": "Against 12 measured cases on GaN and SiC, ten of this method's conduction edges were within about 0.8 eV, as often high as low. MgO's was about 3 eV too low, and that of an oxide of Al and Ti 1.5 eV too high. So a change in the barrier for electrons between insulators was no better than predicting none.", "caveats": ["By our own rule, a cell is partly crystallised if its cations' strongest Bragg peak is over half a perfect crystal's. Glassy ones have 0.15 to 0.4 of it, and some lie between.", "The hybrid's gaps of these glasses can miss those of real films by about 2 eV either way. Silica's is 9.9 eV against a measured 8.9 (Afanas'ev and Stesmans, 2000), and MgO's barriers on GaN are 2.3 eV for holes and 0.1 for electrons, against a measured 1.2 and 2.8 (Supardan and colleagues, 2019)."], "against_photoemission": "This very pair wasn't compared. In the check's ZrO₂ on GaN, the insulator's conduction edge over the channel's valence edge is 0.32 eV below one group's measured value, and the barrier for holes is 0.75 eV above one group's measured value. This design may miss by another amount.", "quench_ps": 13.8, "partly_crystallised": false, "strongest_bragg_peak_of_the_cations": 0.265, "barriers_ev": {"electrons": 1.415, "holes": 1.067}, "r2scan_gap_at_one_k_point_ev": 2.358, "largest_force_left_ev_angstrom": 0.046, "structure_from_learned_potential": {"lattice_angstrom": [[9.567, 5.524, 0.0], [-9.567, 5.524, 0.0], [0.0, 0.0, 44.83]], "sites_fractional": [["Ga", 0.9986, 0.5045, 0.6241], ["Ga", 0.1661, 0.8361, 0.6273], ["Ga", 0.0025, 0.0053, 0.6273], ["Ga", 0.1697, 0.3407, 0.6265], ["Ga", 0.3411, 0.6721, 0.6259], ["Ga", 0.3333, 0.1696, 0.6265], ["Ga", 0.5047, 0.5051, 0.6279], ["Ga", 0.673, 0.8411, 0.626], ["Ga", 0.4991, 0.0015, 0.624], ["Ga", 0.6671, 0.3397, 0.626], ["Ga", 0.8346, 0.6707, 0.6228], ["Ga", 0.833, 0.1733, 0.6266], ["N", 0.1711, 0.6708, 0.6128], ["N", 0.332, 0.0011, 0.6118], ["N", 0.1674, 0.1724, 0.6125], ["N", 0.3383, 0.5038, 0.6121], ["N", 0.5051, 0.8387, 0.6105], ["N", 0.4994, 0.337, 0.6122], ["N", 0.6663, 0.6721, 0.6117], ["N", 0.8372, 0.0083, 0.6121], ["N", 0.6666, 0.1716, 0.6121], ["N", 0.8322, 0.5014, 0.6099], ["N", 0.0026, 0.8395, 0.6115], ["N", 0.0006, 0.3369, 0.612], ["Ga", 0.1679, 0.6678, 0.5684], ["Ga", 0.3327, 0.9999, 0.5681], ["Ga", 0.1666, 0.1674, 0.5686], ["Ga", 0.3344, 0.5003, 0.5684], ["Ga", 0.5009, 0.8338, 0.5676], ["Ga", 0.4997, 0.3339, 0.5685], ["Ga", 0.6655, 0.6671, 0.568], ["Ga", 0.834, 0.0011, 0.5684], ["Ga", 0.6671, 0.1676, 0.5681], ["Ga", 0.8327, 0.4994, 0.5671], ["Ga", 0.001, 0.8349, 0.568], ["Ga", 0.0001, 0.3332, 0.5682], ["N", 0.0, 0.5, 0.5537], ["N", 0.1667, 0.8333, 0.5537], ["N", 0.0, 0.0, 0.5537], ["N", 0.1667, 0.3333, 0.5537], ["N", 0.3333, 0.6667, 0.5537], ["N", 0.3333, 0.1667, 0.5537], ["N", 0.5, 0.5, 0.5537], ["N", 0.6667, 0.8333, 0.5537], ["N", 0.5, 0.0, 0.5537], ["N", 0.6667, 0.3333, 0.5537], ["N", 0.8333, 0.6667, 0.5537], ["N", 0.8333, 0.1667, 0.5537], ["Ga", 0.0, 0.5, 0.51], ["Ga", 0.1667, 0.8333, 0.51], ["Ga", 0.0, 0.0, 0.51], ["Ga", 0.1667, 0.3333, 0.51], ["Ga", 0.3333, 0.6667, 0.51], ["Ga", 0.3333, 0.1667, 0.51], ["Ga", 0.5, 0.5, 0.51], ["Ga", 0.6667, 0.8333, 0.51], ["Ga", 0.5, 0.0, 0.51], ["Ga", 0.6667, 0.3333, 0.51], ["Ga", 0.8333, 0.6667, 0.51], ["Ga", 0.8333, 0.1667, 0.51], ["N", 0.1667, 0.6667, 0.4957], ["N", 0.3333, 1.0, 0.4957], ["N", 0.1667, 0.1667, 0.4957], ["N", 0.3333, 0.5, 0.4957], ["N", 0.5, 0.8333, 0.4957], ["N", 0.5, 0.3333, 0.4957], ["N", 0.6667, 0.6667, 0.4957], ["N", 0.8333, 1.0, 0.4957], ["N", 0.6667, 0.1667, 0.4957], ["N", 0.8333, 0.5, 0.4957], ["N", 0.0, 0.8333, 0.4957], ["N", 1.0, 0.3333, 0.4957], ["Ga", 0.1667, 0.6667, 0.4521], ["Ga", 0.3333, 1.0, 0.4521], ["Ga", 0.1667, 0.1667, 0.4521], ["Ga", 0.3333, 0.5, 0.4521], ["Ga", 0.5, 0.8333, 0.4521], ["Ga", 0.5, 0.3333, 0.4521], ["Ga", 0.6667, 0.6667, 0.4521], ["Ga", 0.8333, 1.0, 0.4521], ["Ga", 0.6667, 0.1667, 0.4521], ["Ga", 0.8333, 0.5, 0.4521], ["Ga", 0.0, 0.8333, 0.4521], ["Ga", 1.0, 0.3333, 0.4521], ["N", 0.0, 0.5, 0.4378], ["N", 0.1667, 0.8333, 0.4378], ["N", 0.0, 0.0, 0.4378], ["N", 0.1667, 0.3333, 0.4378], ["N", 0.3333, 0.6667, 0.4378], ["N", 0.3333, 0.1667, 0.4378], ["N", 0.5, 0.5, 0.4378], ["N", 0.6667, 0.8333, 0.4378], ["N", 0.5, 0.0, 0.4378], ["N", 0.6667, 0.3333, 0.4378], ["N", 0.8333, 0.6667, 0.4378], ["N", 0.8333, 0.1667, 0.4378], ["Ga", 0.0, 0.5, 0.3941], ["Ga", 0.1667, 0.8333, 0.3941], ["Ga", 0.0, 0.0, 0.3941], ["Ga", 0.1667, 0.3333, 0.3941], ["Ga", 0.3333, 0.6667, 0.3941], ["Ga", 0.3333, 0.1667, 0.3941], ["Ga", 0.5, 0.5, 0.3941], ["Ga", 0.6667, 0.8333, 0.3941], ["Ga", 0.5, 0.0, 0.3941], ["Ga", 0.6667, 0.3333, 0.3941], ["Ga", 0.8333, 0.6667, 0.3941], ["Ga", 0.8333, 0.1667, 0.3941], ["N", 0.1667, 0.6667, 0.3799], ["N", 0.3333, 1.0, 0.3799], ["N", 0.1667, 0.1667, 0.3799], ["N", 0.3333, 0.5, 0.3799], ["N", 0.5, 0.8333, 0.3799], ["N", 0.5, 0.3333, 0.3799], ["N", 0.6667, 0.6667, 0.3799], ["N", 0.8333, 1.0, 0.3799], ["N", 0.6667, 0.1667, 0.3799], ["N", 0.8333, 0.5, 0.3799], ["N", 0.0, 0.8333, 0.3799], ["N", 1.0, 0.3333, 0.3799], ["H", 0.3333, 1.0, 0.3571], ["H", 0.1667, 0.1667, 0.3571], ["H", 0.3333, 0.5, 0.3571], ["H", 0.5, 0.8333, 0.3571], ["H", 0.6667, 0.6667, 0.3571], ["H", 0.6667, 0.1667, 0.3571], ["H", 0.8333, 0.5, 0.3571], ["H", 0.0, 0.8333, 0.3571], ["H", 1.0, 0.3333, 0.3571], ["Ga", 0.0042, 0.5006, 0.9982], ["Ga", 0.166, 0.8363, 0.0041], ["Ga", 0.9966, 0.9942, 0.9974], ["Ga", 0.1641, 0.3325, 0.0006], ["Ga", 0.3333, 0.6712, 0.0039], ["Ga", 0.3297, 0.1681, 0.9985], ["Ga", 0.4949, 0.4972, 0.9979], ["Ga", 0.6675, 0.8321, 0.9987], ["Ga", 0.4989, 0.9998, 0.0019], ["Ga", 0.6595, 0.3285, 0.0009], ["Ga", 0.8271, 0.6626, 0.0002], ["Ga", 0.8286, 0.1675, 0.9996], ["N", 0.1632, 0.6657, 0.0156], ["N", 0.3346, 0.0059, 0.0153], ["N", 0.1601, 0.1629, 0.0133], ["N", 0.3316, 0.5007, 0.0144], ["N", 0.5034, 0.8343, 0.015], ["N", 0.4943, 0.3331, 0.0143], ["N", 0.6609, 0.6635, 0.0141], ["N", 0.8327, 0.0007, 0.0124], ["N", 0.6653, 0.1668, 0.0156], ["N", 0.8339, 0.4969, 0.0125], ["N", 0.994, 0.8296, 0.0147], ["N", 0.9974, 0.3328, 0.014], ["Ga", 0.1654, 0.6656, 0.0587], ["Ga", 0.3345, 0.0022, 0.0584], ["Ga", 0.1657, 0.1656, 0.0572], ["Ga", 0.3339, 0.4995, 0.0579], ["Ga", 0.5016, 0.8339, 0.0584], ["Ga", 0.4988, 0.3334, 0.0576], ["Ga", 0.6652, 0.6659, 0.0574], ["Ga", 0.8336, 0.0001, 0.0568], ["Ga", 0.6671, 0.1671, 0.0584], ["Ga", 0.834, 0.4996, 0.0571], ["Ga", 0.9984, 0.8331, 0.0581], ["Ga", 0.9996, 0.3334, 0.0576], ["N", 0.0, 0.5, 0.0722], ["N", 0.1667, 0.8333, 0.0722], ["N", 0.0, 0.0, 0.0722], ["N", 0.1667, 0.3333, 0.0722], ["N", 0.3333, 0.6667, 0.0722], ["N", 0.3333, 0.1667, 0.0722], ["N", 0.5, 0.5, 0.0722], ["N", 0.6667, 0.8333, 0.0722], ["N", 0.5, 0.0, 0.0722], ["N", 0.6667, 0.3333, 0.0722], ["N", 0.8333, 0.6667, 0.0722], ["N", 0.8333, 0.1667, 0.0722], ["Ga", 0.0, 0.5, 0.1159], ["Ga", 0.1667, 0.8333, 0.1159], ["Ga", 0.0, 0.0, 0.1159], ["Ga", 0.1667, 0.3333, 0.1159], ["Ga", 0.3333, 0.6667, 0.1159], ["Ga", 0.3333, 0.1667, 0.1159], ["Ga", 0.5, 0.5, 0.1159], ["Ga", 0.6667, 0.8333, 0.1159], ["Ga", 0.5, 0.0, 0.1159], ["Ga", 0.6667, 0.3333, 0.1159], ["Ga", 0.8333, 0.6667, 0.1159], ["Ga", 0.8333, 0.1667, 0.1159], ["N", 0.1667, 0.6667, 0.1301], ["N", 0.3333, 1.0, 0.1301], ["N", 0.1667, 0.1667, 0.1301], ["N", 0.3333, 0.5, 0.1301], ["N", 0.5, 0.8333, 0.1301], ["N", 0.5, 0.3333, 0.1301], ["N", 0.6667, 0.6667, 0.1301], ["N", 0.8333, 1.0, 0.1301], ["N", 0.6667, 0.1667, 0.1301], ["N", 0.8333, 0.5, 0.1301], ["N", 0.0, 0.8333, 0.1301], ["N", 1.0, 0.3333, 0.1301], ["Ga", 0.1667, 0.6667, 0.1738], ["Ga", 0.3333, 1.0, 0.1738], ["Ga", 0.1667, 0.1667, 0.1738], ["Ga", 0.3333, 0.5, 0.1738], ["Ga", 0.5, 0.8333, 0.1738], ["Ga", 0.5, 0.3333, 0.1738], ["Ga", 0.6667, 0.6667, 0.1738], ["Ga", 0.8333, 1.0, 0.1738], ["Ga", 0.6667, 0.1667, 0.1738], ["Ga", 0.8333, 0.5, 0.1738], ["Ga", 0.0, 0.8333, 0.1738], ["Ga", 1.0, 0.3333, 0.1738], ["N", 0.0, 0.5, 0.1881], ["N", 0.1667, 0.8333, 0.1881], ["N", 0.0, 0.0, 0.1881], ["N", 0.1667, 0.3333, 0.1881], ["N", 0.3333, 0.6667, 0.1881], ["N", 0.3333, 0.1667, 0.1881], ["N", 0.5, 0.5, 0.1881], ["N", 0.6667, 0.8333, 0.1881], ["N", 0.5, 0.0, 0.1881], ["N", 0.6667, 0.3333, 0.1881], ["N", 0.8333, 0.6667, 0.1881], ["N", 0.8333, 0.1667, 0.1881], ["Ga", 0.0, 0.5, 0.2317], ["Ga", 0.1667, 0.8333, 0.2317], ["Ga", 0.0, 0.0, 0.2317], ["Ga", 0.1667, 0.3333, 0.2317], ["Ga", 0.3333, 0.6667, 0.2317], ["Ga", 0.3333, 0.1667, 0.2317], ["Ga", 0.5, 0.5, 0.2317], ["Ga", 0.6667, 0.8333, 0.2317], ["Ga", 0.5, 0.0, 0.2317], ["Ga", 0.6667, 0.3333, 0.2317], ["Ga", 0.8333, 0.6667, 0.2317], ["Ga", 0.8333, 0.1667, 0.2317], ["N", 0.1667, 0.6667, 0.246], ["N", 0.3333, 1.0, 0.246], ["N", 0.1667, 0.1667, 0.246], ["N", 0.3333, 0.5, 0.246], ["N", 0.5, 0.8333, 0.246], ["N", 0.5, 0.3333, 0.246], ["N", 0.6667, 0.6667, 0.246], ["N", 0.8333, 1.0, 0.246], ["N", 0.6667, 0.1667, 0.246], ["N", 0.8333, 0.5, 0.246], ["N", 0.0, 0.8333, 0.246], ["N", 1.0, 0.3333, 0.246], ["H", 0.3333, 1.0, 0.2688], ["H", 0.1667, 0.1667, 0.2688], ["H", 0.3333, 0.5, 0.2688], ["H", 0.5, 0.8333, 0.2688], ["H", 0.6667, 0.6667, 0.2688], ["H", 0.6667, 0.1667, 0.2688], ["H", 0.8333, 0.5, 0.2688], ["H", 0.0, 0.8333, 0.2688], ["H", 1.0, 0.3333, 0.2688], ["O", 0.6698, 0.8124, 0.781], ["O", 0.8188, 0.1921, 0.9586], ["O", 0.8601, 0.9399, 0.7359], ["Zr", 0.8076, 0.0583, 0.8655], ["Be", 0.2371, 0.7543, 0.9475], ["Zr", 0.501, 0.715, 0.9307], ["O", 0.0709, 0.8167, 0.7229], ["O", 0.9004, 0.5284, 0.8462], ["Zr", 0.0184, 0.9013, 0.757], ["O", 0.4258, 0.0634, 0.7181], ["O", 0.49, 0.6607, 0.8595], ["O", 0.0637, 0.399, 0.7644], ["Zr", 0.1745, 0.2099, 0.8194], ["Be", 0.4898, 0.5533, 0.8814], ["O", 0.6014, 0.6267, 0.908], ["O", 0.3015, 0.5384, 0.9193], ["O", 0.1516, 0.0802, 0.7283], ["Zr", 0.7442, 0.0148, 0.7614], ["O", 0.0708, 0.7879, 0.8497], ["O", 0.2926, 0.1615, 0.9575], ["O", 0.6414, 0.919, 0.8423], ["O", 0.6017, 0.2816, 0.8613], ["O", 0.8421, 0.7083, 0.7694], ["O", 0.4246, 0.6789, 0.7313], ["Zr", 0.5275, 0.1291, 0.7602], ["O", 0.1996, 0.571, 0.7031], ["O", 0.1272, 0.367, 0.8324], ["Be", 0.216, 0.5217, 0.9496], ["Be", 0.6762, 0.5123, 0.6788], ["Zr", 0.2592, 0.9194, 0.817], ["O", 0.2152, 0.6694, 0.7593], ["O", 0.6789, 0.8795, 0.6679], ["O", 0.3618, 0.0562, 0.7865], ["Zr", 0.6626, 0.4723, 0.9298], ["O", 0.3867, 0.988, 0.8563], ["O", 0.1719, 0.3607, 0.9595], ["Zr", 0.0514, 0.6746, 0.8873], ["Zr", 0.0288, 0.3929, 0.6938], ["Zr", 0.4002, 0.1915, 0.87], ["O", 0.7299, 0.1892, 0.7779], ["O", 0.6196, 0.303, 0.9607], ["O", 0.195, 0.8488, 0.9642], ["Zr", 0.2992, 0.3275, 0.9254], ["Zr", 0.8514, 0.0245, 0.6939], ["Be", 0.5257, 0.8522, 0.6708], ["O", 0.4543, 0.6048, 0.8018], ["O", 0.2263, 0.1363, 0.9001], ["O", 0.3864, 0.3006, 0.8312], ["O", 0.6727, 0.8144, 0.9568], ["O", 0.487, 0.3383, 0.9087], ["O", 0.1806, 0.3881, 0.6669], ["O", 0.7909, 0.6394, 0.9595], ["O", 0.3153, 0.1422, 0.6667], ["Zr", 0.7465, 0.4728, 0.75], ["Zr", 0.6268, 0.1668, 0.6912], ["O", 0.355, 0.8002, 0.8155], ["O", 0.7572, 0.5586, 0.7105], ["Zr", 0.8522, 0.805, 0.9286], ["O", 0.9593, 0.5119, 0.7259], ["O", 0.5795, 0.3244, 0.7776], ["O", 0.5962, 0.546, 0.7566], ["O", 0.4317, 0.0808, 0.9113], ["Zr", 0.4831, 0.4283, 0.7936], ["Zr", 0.3703, 0.5281, 0.6947], ["O", 0.6561, 0.3423, 0.6679], ["Zr", 0.2346, 0.0066, 0.698], ["Zr", 0.7954, 0.3517, 0.8698], ["Zr", 0.9594, 0.3268, 0.9288], ["Zr", 0.9004, 0.6613, 0.8147], ["O", 0.848, 0.6243, 0.9043], ["O", 0.5184, 0.9988, 0.9618], ["O", 0.9833, 0.9466, 0.9571], ["O", 0.6703, 0.2854, 0.7279], ["O", 0.9769, 0.5054, 0.6654], ["O", 0.0097, 0.4646, 0.8921], ["Zr", 0.9195, 0.3138, 0.7973], ["Zr", 0.1911, 0.4575, 0.8725], ["O", 0.8379, 0.235, 0.841], ["O", 0.5215, 0.8609, 0.9029], ["O", 0.8281, 0.1927, 0.6695], ["O", 0.8535, 0.8107, 0.835], ["O", 0.8171, 0.6428, 0.6628], ["Zr", 0.964, 0.6537, 0.6928], ["O", 0.1034, 0.0711, 0.7843], ["O", 0.0777, 0.8124, 0.7927], ["O", 0.6937, 0.0499, 0.7191], ["O", 0.3488, 0.4105, 0.8801], ["O", 0.4083, 0.7002, 0.665], ["O", 0.0482, 0.8666, 0.9049], ["O", 0.67, 0.5669, 0.8183], ["O", 0.9312, 0.1467, 0.7832], ["Zr", 0.2368, 0.9927, 0.9291], ["O", 0.2029, 0.0566, 0.8423], ["O", 0.7781, 0.1637, 0.8988], ["O", 0.5295, 0.941, 0.768], ["O", 0.5091, 0.9852, 0.6658], ["O", 0.8477, 0.9253, 0.8922], ["Be", 0.0513, 0.535, 0.7571], ["O", 0.9877, 0.0088, 0.6683], ["Zr", 0.6373, 0.7316, 0.8265], ["Zr", 0.4126, 0.7339, 0.7768], ["Be", 0.2739, 0.6555, 0.7295], ["O", 0.2759, 0.3345, 0.7828], ["O", 0.3235, 0.6834, 0.9618], ["Zr", 0.1282, 0.2386, 0.7498], ["O", 0.5253, 0.5081, 0.6704], ["O", 0.054, 0.5064, 0.9562], ["O", 0.2321, 0.658, 0.8665], ["O", 0.2192, 0.7808, 0.9147], ["O", 0.9075, 0.5028, 0.7834], ["O", 0.2792, 0.3761, 0.7232], ["O", 0.0916, 0.2905, 0.9046], ["Be", 0.698, 0.6987, 0.7645], ["Zr", 0.6169, 0.1461, 0.9327], ["O", 0.4767, 0.4805, 0.9565], ["Zr", 0.4273, 0.8273, 0.862], ["Zr", 0.0129, 0.9367, 0.8643], ["O", 0.982, 0.2146, 0.7166], ["O", 0.1409, 0.8272, 0.6687], ["O", 0.7647, 0.3612, 0.9165], ["O", 0.9923, 0.0982, 0.8478]]}, "structure_after_r2scan": {"lattice_angstrom": [[9.567, 5.524, 0.0], [-9.567, 5.524, 0.0], [0.0, 0.0, 44.83]], "sites_fractional": [["Ga", 0.0016, 0.5031, 0.6245], ["Ga", 0.1692, 0.8354, 0.6269], ["Ga", 0.005, 0.0044, 0.6264], ["Ga", 0.1733, 0.3407, 0.6266], ["Ga", 0.3438, 0.6713, 0.626], ["Ga", 0.336, 0.1682, 0.6266], ["Ga", 0.5088, 0.5048, 0.6277], ["Ga", 0.6759, 0.8407, 0.6258], ["Ga", 0.5018, 0.0011, 0.6242], ["Ga", 0.6698, 0.3382, 0.6262], ["Ga", 0.8382, 0.6704, 0.6231], ["Ga", 0.8367, 0.1725, 0.6268], ["N", 0.1734, 0.6695, 0.6126], ["N", 0.335, 0.0005, 0.6116], ["N", 0.1711, 0.1724, 0.6125], ["N", 0.3421, 0.5039, 0.612], ["N", 0.5077, 0.8384, 0.6104], ["N", 0.5023, 0.3362, 0.6122], ["N", 0.6703, 0.6721, 0.6117], ["N", 0.8395, 0.0079, 0.6117], ["N", 0.6697, 0.1709, 0.6121], ["N", 0.8354, 0.5006, 0.6101], ["N", 0.0055, 0.8386, 0.6113], ["N", 0.0038, 0.3364, 0.612], ["Ga", 0.1681, 0.6676, 0.5685], ["Ga", 0.3332, 0.9999, 0.5681], ["Ga", 0.1673, 0.1676, 0.5686], ["Ga", 0.3349, 0.5004, 0.5685], ["Ga", 0.5011, 0.8339, 0.5676], ["Ga", 0.5001, 0.3339, 0.5686], ["Ga", 0.6661, 0.6672, 0.5681], ["Ga", 0.8341, 0.0012, 0.5683], ["Ga", 0.6674, 0.1675, 0.5683], ["Ga", 0.8332, 0.4994, 0.5673], ["Ga", 0.0012, 0.8346, 0.5679], ["Ga", 0.0005, 0.3332, 0.5683], ["N", 0.0, 0.5, 0.5537], ["N", 0.1667, 0.8333, 0.5537], ["N", 0.0, 0.0, 0.5537], ["N", 0.1667, 0.3333, 0.5537], ["N", 0.3333, 0.6667, 0.5537], ["N", 0.3333, 0.1667, 0.5537], ["N", 0.5, 0.5, 0.5537], ["N", 0.6667, 0.8333, 0.5537], ["N", 0.5, 0.0, 0.5537], ["N", 0.6667, 0.3333, 0.5537], ["N", 0.8333, 0.6667, 0.5537], ["N", 0.8333, 0.1667, 0.5537], ["Ga", 0.0, 0.5, 0.51], ["Ga", 0.1667, 0.8333, 0.51], ["Ga", 0.0, 0.0, 0.51], ["Ga", 0.1667, 0.3333, 0.51], ["Ga", 0.3333, 0.6667, 0.51], ["Ga", 0.3333, 0.1667, 0.51], ["Ga", 0.5, 0.5, 0.51], ["Ga", 0.6667, 0.8333, 0.51], ["Ga", 0.5, 0.0, 0.51], ["Ga", 0.6667, 0.3333, 0.51], ["Ga", 0.8333, 0.6667, 0.51], ["Ga", 0.8333, 0.1667, 0.51], ["N", 0.1667, 0.6667, 0.4957], ["N", 0.3333, 1.0, 0.4957], ["N", 0.1667, 0.1667, 0.4957], ["N", 0.3333, 0.5, 0.4957], ["N", 0.5, 0.8333, 0.4957], ["N", 0.5, 0.3333, 0.4957], ["N", 0.6667, 0.6667, 0.4957], ["N", 0.8333, 1.0, 0.4957], ["N", 0.6667, 0.1667, 0.4957], ["N", 0.8333, 0.5, 0.4957], ["N", 0.0, 0.8333, 0.4957], ["N", 1.0, 0.3333, 0.4957], ["Ga", 0.1667, 0.6667, 0.4521], ["Ga", 0.3333, 1.0, 0.4521], ["Ga", 0.1667, 0.1667, 0.4521], ["Ga", 0.3333, 0.5, 0.4521], ["Ga", 0.5, 0.8333, 0.4521], ["Ga", 0.5, 0.3333, 0.4521], ["Ga", 0.6667, 0.6667, 0.4521], ["Ga", 0.8333, 1.0, 0.4521], ["Ga", 0.6667, 0.1667, 0.4521], ["Ga", 0.8333, 0.5, 0.4521], ["Ga", 0.0, 0.8333, 0.4521], ["Ga", 1.0, 0.3333, 0.4521], ["N", 0.0, 0.5, 0.4378], ["N", 0.1667, 0.8333, 0.4378], ["N", 0.0, 0.0, 0.4378], ["N", 0.1667, 0.3333, 0.4378], ["N", 0.3333, 0.6667, 0.4378], ["N", 0.3333, 0.1667, 0.4378], ["N", 0.5, 0.5, 0.4378], ["N", 0.6667, 0.8333, 0.4378], ["N", 0.5, 0.0, 0.4378], ["N", 0.6667, 0.3333, 0.4378], ["N", 0.8333, 0.6667, 0.4378], ["N", 0.8333, 0.1667, 0.4378], ["Ga", 0.0, 0.5, 0.3941], ["Ga", 0.1667, 0.8333, 0.3941], ["Ga", 0.0, 0.0, 0.3941], ["Ga", 0.1667, 0.3333, 0.3941], ["Ga", 0.3333, 0.6667, 0.3941], ["Ga", 0.3333, 0.1667, 0.3941], ["Ga", 0.5, 0.5, 0.3941], ["Ga", 0.6667, 0.8333, 0.3941], ["Ga", 0.5, 0.0, 0.3941], ["Ga", 0.6667, 0.3333, 0.3941], ["Ga", 0.8333, 0.6667, 0.3941], ["Ga", 0.8333, 0.1667, 0.3941], ["N", 0.1667, 0.6667, 0.3799], ["N", 0.3333, 1.0, 0.3799], ["N", 0.1667, 0.1667, 0.3799], ["N", 0.3333, 0.5, 0.3799], ["N", 0.5, 0.8333, 0.3799], ["N", 0.5, 0.3333, 0.3799], ["N", 0.6667, 0.6667, 0.3799], ["N", 0.8333, 1.0, 0.3799], ["N", 0.6667, 0.1667, 0.3799], ["N", 0.8333, 0.5, 0.3799], ["N", 0.0, 0.8333, 0.3799], ["N", 1.0, 0.3333, 0.3799], ["H", 0.3333, 1.0, 0.3571], ["H", 0.1667, 0.1667, 0.3571], ["H", 0.3333, 0.5, 0.3571], ["H", 0.5, 0.8333, 0.3571], ["H", 0.6667, 0.6667, 0.3571], ["H", 0.6667, 0.1667, 0.3571], ["H", 0.8333, 0.5, 0.3571], ["H", 0.0, 0.8333, 0.3571], ["H", 1.0, 0.3333, 0.3571], ["Ga", 0.0039, 0.4976, 0.998], ["Ga", 0.163, 0.8317, 0.0034], ["Ga", 0.9948, 0.9917, 0.9984], ["Ga", 0.1617, 0.3276, 0.0006], ["Ga", 0.3324, 0.6678, 0.0039], ["Ga", 0.328, 0.1635, 0.998], ["Ga", 0.4937, 0.4937, 0.9975], ["Ga", 0.6656, 0.8288, 0.9989], ["Ga", 0.4934, 0.9976, 0.0008], ["Ga", 0.6597, 0.3277, 0.0008], ["Ga", 0.8252, 0.6596, 0.9999], ["Ga", 0.8274, 0.1643, 0.0003], ["N", 0.1625, 0.6627, 0.0156], ["N", 0.3297, 0.0014, 0.0153], ["N", 0.1604, 0.1604, 0.0133], ["N", 0.3298, 0.4965, 0.0141], ["N", 0.5015, 0.8341, 0.0144], ["N", 0.493, 0.3296, 0.0139], ["N", 0.6592, 0.66, 0.0142], ["N", 0.8306, 0.9977, 0.013], ["N", 0.6622, 0.1631, 0.015], ["N", 0.834, 0.4951, 0.0125], ["N", 0.9922, 0.8262, 0.0147], ["N", 0.9962, 0.3299, 0.0141], ["Ga", 0.1652, 0.6655, 0.0587], ["Ga", 0.3336, 0.0015, 0.0582], ["Ga", 0.166, 0.1654, 0.0573], ["Ga", 0.3337, 0.4989, 0.0578], ["Ga", 0.5015, 0.8344, 0.058], ["Ga", 0.4984, 0.3329, 0.0574], ["Ga", 0.6651, 0.6654, 0.0575], ["Ga", 0.8331, 0.9997, 0.0571], ["Ga", 0.6663, 0.1663, 0.0581], ["Ga", 0.8342, 0.4996, 0.0571], ["Ga", 0.9983, 0.8325, 0.058], ["Ga", 0.9995, 0.3333, 0.0577], ["N", 0.0, 0.5, 0.0722], ["N", 0.1667, 0.8333, 0.0722], ["N", 0.0, 0.0, 0.0722], ["N", 0.1667, 0.3333, 0.0722], ["N", 0.3333, 0.6667, 0.0722], ["N", 0.3333, 0.1667, 0.0722], ["N", 0.5, 0.5, 0.0722], ["N", 0.6667, 0.8333, 0.0722], ["N", 0.5, 0.0, 0.0722], ["N", 0.6667, 0.3333, 0.0722], ["N", 0.8333, 0.6667, 0.0722], ["N", 0.8333, 0.1667, 0.0722], ["Ga", 0.0, 0.5, 0.1159], ["Ga", 0.1667, 0.8333, 0.1159], ["Ga", 0.0, 0.0, 0.1159], ["Ga", 0.1667, 0.3333, 0.1159], ["Ga", 0.3333, 0.6667, 0.1159], ["Ga", 0.3333, 0.1667, 0.1159], ["Ga", 0.5, 0.5, 0.1159], ["Ga", 0.6667, 0.8333, 0.1159], ["Ga", 0.5, 0.0, 0.1159], ["Ga", 0.6667, 0.3333, 0.1159], ["Ga", 0.8333, 0.6667, 0.1159], ["Ga", 0.8333, 0.1667, 0.1159], ["N", 0.1667, 0.6667, 0.1301], ["N", 0.3333, 1.0, 0.1301], ["N", 0.1667, 0.1667, 0.1301], ["N", 0.3333, 0.5, 0.1301], ["N", 0.5, 0.8333, 0.1301], ["N", 0.5, 0.3333, 0.1301], ["N", 0.6667, 0.6667, 0.1301], ["N", 0.8333, 1.0, 0.1301], ["N", 0.6667, 0.1667, 0.1301], ["N", 0.8333, 0.5, 0.1301], ["N", 0.0, 0.8333, 0.1301], ["N", 1.0, 0.3333, 0.1301], ["Ga", 0.1667, 0.6667, 0.1738], ["Ga", 0.3333, 1.0, 0.1738], ["Ga", 0.1667, 0.1667, 0.1738], ["Ga", 0.3333, 0.5, 0.1738], ["Ga", 0.5, 0.8333, 0.1738], ["Ga", 0.5, 0.3333, 0.1738], ["Ga", 0.6667, 0.6667, 0.1738], ["Ga", 0.8333, 1.0, 0.1738], ["Ga", 0.6667, 0.1667, 0.1738], ["Ga", 0.8333, 0.5, 0.1738], ["Ga", 0.0, 0.8333, 0.1738], ["Ga", 1.0, 0.3333, 0.1738], ["N", 0.0, 0.5, 0.1881], ["N", 0.1667, 0.8333, 0.1881], ["N", 0.0, 0.0, 0.1881], ["N", 0.1667, 0.3333, 0.1881], ["N", 0.3333, 0.6667, 0.1881], ["N", 0.3333, 0.1667, 0.1881], ["N", 0.5, 0.5, 0.1881], ["N", 0.6667, 0.8333, 0.1881], ["N", 0.5, 0.0, 0.1881], ["N", 0.6667, 0.3333, 0.1881], ["N", 0.8333, 0.6667, 0.1881], ["N", 0.8333, 0.1667, 0.1881], ["Ga", 0.0, 0.5, 0.2317], ["Ga", 0.1667, 0.8333, 0.2317], ["Ga", 0.0, 0.0, 0.2317], ["Ga", 0.1667, 0.3333, 0.2317], ["Ga", 0.3333, 0.6667, 0.2317], ["Ga", 0.3333, 0.1667, 0.2317], ["Ga", 0.5, 0.5, 0.2317], ["Ga", 0.6667, 0.8333, 0.2317], ["Ga", 0.5, 0.0, 0.2317], ["Ga", 0.6667, 0.3333, 0.2317], ["Ga", 0.8333, 0.6667, 0.2317], ["Ga", 0.8333, 0.1667, 0.2317], ["N", 0.1667, 0.6667, 0.246], ["N", 0.3333, 1.0, 0.246], ["N", 0.1667, 0.1667, 0.246], ["N", 0.3333, 0.5, 0.246], ["N", 0.5, 0.8333, 0.246], ["N", 0.5, 0.3333, 0.246], ["N", 0.6667, 0.6667, 0.246], ["N", 0.8333, 1.0, 0.246], ["N", 0.6667, 0.1667, 0.246], ["N", 0.8333, 0.5, 0.246], ["N", 0.0, 0.8333, 0.246], ["N", 1.0, 0.3333, 0.246], ["H", 0.3333, 1.0, 0.2688], ["H", 0.1667, 0.1667, 0.2688], ["H", 0.3333, 0.5, 0.2688], ["H", 0.5, 0.8333, 0.2688], ["H", 0.6667, 0.6667, 0.2688], ["H", 0.6667, 0.1667, 0.2688], ["H", 0.8333, 0.5, 0.2688], ["H", 0.0, 0.8333, 0.2688], ["H", 1.0, 0.3333, 0.2688], ["O", 0.6923, 0.8115, 0.7817], ["O", 0.8169, 0.1847, 0.9589], ["O", 0.8733, 0.9342, 0.7355], ["Zr", 0.8285, 0.0581, 0.8668], ["Be", 0.2298, 0.7347, 0.9478], ["Zr", 0.4975, 0.6911, 0.9315], ["O", 0.0876, 0.8123, 0.7229], ["O", 0.9144, 0.5262, 0.8481], ["Zr", 0.0334, 0.8951, 0.7568], ["O", 0.444, 0.0637, 0.7185], ["O", 0.5053, 0.6563, 0.8575], ["O", 0.0748, 0.3939, 0.7623], ["Zr", 0.186, 0.2033, 0.8179], ["Be", 0.4908, 0.5435, 0.8793], ["O", 0.5988, 0.6118, 0.9064], ["O", 0.2906, 0.5172, 0.9196], ["O", 0.1657, 0.0737, 0.7272], ["Zr", 0.7615, 0.0117, 0.7618], ["O", 0.087, 0.7851, 0.8517], ["O", 0.2978, 0.1517, 0.9564], ["O", 0.662, 0.9174, 0.8442], ["O", 0.6109, 0.2751, 0.8554], ["O", 0.8586, 0.7037, 0.7694], ["O", 0.4365, 0.6753, 0.731], ["Zr", 0.5479, 0.1265, 0.7608], ["O", 0.2092, 0.5662, 0.7041], ["O", 0.1311, 0.3605, 0.8296], ["Be", 0.2152, 0.5102, 0.9502], ["Be", 0.6854, 0.5104, 0.679], ["Zr", 0.274, 0.9104, 0.8165], ["O", 0.2282, 0.6651, 0.7601], ["O", 0.6826, 0.8779, 0.6675], ["O", 0.3789, 0.0473, 0.7864], ["Zr", 0.6629, 0.4707, 0.9284], ["O", 0.3991, 0.9766, 0.8557], ["O", 0.1611, 0.3425, 0.9589], ["Zr", 0.0562, 0.665, 0.8886], ["Zr", 0.0372, 0.3894, 0.695], ["Zr", 0.4143, 0.1779, 0.8678], ["O", 0.748, 0.1846, 0.7785], ["O", 0.6317, 0.3101, 0.9603], ["O", 0.1826, 0.8293, 0.9632], ["Zr", 0.2978, 0.3119, 0.9232], ["Zr", 0.8581, 0.018, 0.694], ["Be", 0.5298, 0.8509, 0.6707], ["O", 0.4743, 0.6035, 0.801], ["O", 0.2335, 0.1148, 0.898], ["O", 0.3953, 0.299, 0.8308], ["O", 0.6607, 0.8065, 0.9577], ["O", 0.4843, 0.3319, 0.9068], ["O", 0.1867, 0.3876, 0.6667], ["O", 0.7892, 0.6364, 0.9592], ["O", 0.3243, 0.1357, 0.6666], ["Zr", 0.7608, 0.4707, 0.7506], ["Zr", 0.6391, 0.1664, 0.6916], ["O", 0.3701, 0.7911, 0.8156], ["O", 0.767, 0.5523, 0.7105], ["Zr", 0.8693, 0.8059, 0.9291], ["O", 0.9712, 0.512, 0.7264], ["O", 0.5932, 0.3211, 0.7773], ["O", 0.6123, 0.544, 0.7568], ["O", 0.4555, 0.0841, 0.9077], ["Zr", 0.4972, 0.4264, 0.7939], ["Zr", 0.3807, 0.5281, 0.6947], ["O", 0.6625, 0.3394, 0.6679], ["Zr", 0.2526, 0.0005, 0.6981], ["Zr", 0.7991, 0.3425, 0.8688], ["Zr", 0.974, 0.3112, 0.9297], ["Zr", 0.9155, 0.6592, 0.816], ["O", 0.8564, 0.6193, 0.9051], ["O", 0.4834, 0.0053, 0.9602], ["O", 0.9754, 0.9488, 0.9584], ["O", 0.688, 0.2835, 0.7281], ["O", 0.9862, 0.5023, 0.6659], ["O", 0.0104, 0.4498, 0.8943], ["Zr", 0.9427, 0.3129, 0.7973], ["Zr", 0.1839, 0.4421, 0.8712], ["O", 0.8535, 0.2302, 0.8418], ["O", 0.5184, 0.8364, 0.9035], ["O", 0.8352, 0.1899, 0.6695], ["O", 0.8744, 0.8101, 0.8363], ["O", 0.826, 0.6413, 0.663], ["Zr", 0.9735, 0.6505, 0.6929], ["O", 0.1216, 0.0663, 0.783], ["O", 0.0914, 0.8071, 0.7932], ["O", 0.7068, 0.0476, 0.7198], ["O", 0.3445, 0.4067, 0.8786], ["O", 0.4126, 0.6989, 0.6648], ["O", 0.0626, 0.8589, 0.9076], ["O", 0.6895, 0.5667, 0.818], ["O", 0.953, 0.1454, 0.7827], ["Zr", 0.2676, 0.9859, 0.9292], ["O", 0.2201, 0.0509, 0.8403], ["O", 0.7909, 0.1615, 0.9003], ["O", 0.547, 0.9355, 0.7682], ["O", 0.5135, 0.9842, 0.6659], ["O", 0.866, 0.9222, 0.8929], ["Be", 0.0637, 0.5322, 0.7574], ["O", 0.9887, 0.0046, 0.667], ["Zr", 0.6612, 0.7345, 0.8267], ["Zr", 0.4274, 0.7289, 0.777], ["Be", 0.285, 0.6508, 0.7303], ["O", 0.2909, 0.331, 0.7816], ["O", 0.3222, 0.6702, 0.9619], ["Zr", 0.1443, 0.2327, 0.7484], ["O", 0.5346, 0.5087, 0.6699], ["O", 0.0559, 0.499, 0.9562], ["O", 0.2375, 0.643, 0.866], ["O", 0.2319, 0.7708, 0.9148], ["O", 0.9242, 0.4981, 0.7843], ["O", 0.2931, 0.3707, 0.7218], ["O", 0.0901, 0.2642, 0.9031], ["Be", 0.7153, 0.6957, 0.7649], ["Zr", 0.6295, 0.1512, 0.9335], ["O", 0.4738, 0.4769, 0.9559], ["Zr", 0.4376, 0.8128, 0.8622], ["Zr", 0.0409, 0.9407, 0.8666], ["O", 0.9961, 0.2081, 0.7155], ["O", 0.1486, 0.824, 0.6681], ["O", 0.741, 0.3478, 0.9123], ["O", 0.0111, 0.0943, 0.8483]]}, "definitions": "The barrier for holes is the channel's valence edge less the insulator's, and that for electrons is the insulator's conduction edge less the channel's. By our own rule, the glass's valence edge passes over one filled level for every 20 anions, which in oxides usually puts it 0.2 to 0.7 eV under the highest, and with nitrogen can put it further. Its conduction edge passes over up to as many empty levels that are spread over fewer than ten atoms.", "run_times": ["r²SCAN and HSE06 on the channel's crystal (4 atoms): 11 s on 16 vCPUs (Intel Xeon).", "melt, quench and vibrations of the glass with PET-MAD, 6 runs (98 atoms): 1,507 to 1,770 s each on 4 vCPUs (AMD EPYC).", "r²SCAN relaxation of the glass in the DFT code, 6 runs (98 atoms): 100 to 441 s each on 16 vCPUs (AMD EPYC, Intel Xeon).", "levels of the glass in the DFT code, once with HSE06 and twice with dielectric-dependent PBE0, 6 runs (98 atoms): 173 to 365 s each on 16 vCPUs (AMD EPYC, Intel Xeon).", "melt and quench of the insulator on the channel with PET-MAD, 10 runs (289 atoms): 825 to 2,373 s each on 16 vCPUs (AMD EPYC, Intel Xeon).", "r²SCAN relaxation of the stack in the DFT code, 10 runs (379 atoms): 349 to 1,138 s each on 16 vCPUs (AMD EPYC, Intel Xeon)."]}